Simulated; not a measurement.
{"formula": "Cu6FeO8", "space_group": "Fm-3m", "property": "electric field gradients and quadrupole couplings", "method": {"name": "r²SCAN+U (U = 3 eV on Cu and 2.5 eV on Fe)", "program": "dft", "known_error": "In our tests on 74 crystals, none a known magnet or with a U, 83 quadrupole couplings lay typically 10% from the measured ones, but small ones can be far off, and in four salts with nearly degenerate d orbitals Fe's Mössbauer splittings were mostly 1.6 to 3 times too large."}, "notes": ["The gradients are for atoms at rest. Vzz is the tensor's principal value of largest size. A coupling is the size of eQVzz/h, for the isotope's tabulated quadrupole moment Q (Stone, IAEA, INDC(NDS)-0833, 2021).", "The remaining notes are on the crystal's structure and ground state.", "r²SCAN+U can choose the wrong magnetic order, or give one to a crystal that really has none."], "caution": "Some of these results are doubtful; see the notes after them.", "values": {"sites": {"Cu": {"Vzz_1e21_V_per_m2": -4.04, "asymmetry": 0.33, "isotope": "63Cu", "quadrupole_coupling_size_MHz": 21.5, "highest_NQR_line_MHz": 10.9}, "Fe": {"Vzz_1e21_V_per_m2": -2.08, "asymmetry": 0.93}, "O": {"Vzz_1e21_V_per_m2": -8.33, "asymmetry": 0.72, "isotope": "17O", "quadrupole_coupling_size_MHz": 5.15, "highest_NQR_line_MHz": 1.43}}}, "structure": {"cell": {"a": 9.059}, "sites": [["Cu", "24d", 0, 0.25, 0.25], ["Fe", "4a", 0, 0, 0], ["O", "32f", 0.1388, 0.1388, 0.1388]], "relaxed_in": "r²SCAN+U (U = 3 eV on Cu and 2.5 eV on Fe)", "starting_structure": "a calculated one, made by putting other elements into a structure from the Materials Project or the Crystallography Open Database and relaxing it with the learned potential PET-OMat"}, "ground_state": {"method": "r²SCAN+U", "program": "dft", "energy_above_hull_meV_per_atom": 80, "magnetic_order": "ferrimagnetic", "kind_of_order_is_decided_in_this_method": false}, "notes_on_the_results": {"notes": ["By Löwdin's projections, Cu's d orbitals hold 9.26 electrons, and dxy + dx²−y² − (dxz + dyz)/2 − dz² is −0.58, with z along the axis of Vzz. These counts move charge from anions to cations, so they compare only between sites with like neighbours, and to about 0.03 electron. A positive imbalance makes Vzz more positive, but uneven p orbitals, which aren't counted, often outweigh it.", "At Fe and O, a coarser mesh of k-points may change the gradient by up to a quarter, or by 0.04 × 10²¹ V/m² where it is small.", "The gradients are those of the magnetic state, whose order, uneven filling of the orbitals or slight distortion can give a site a gradient or an asymmetry that the structure's symmetry forbids. Where it makes a site's atoms differ, the largest is given. Vzz runs from ±1.79 to 4.04 at Cu and from −8.33 to −4.81 at O. An NQR line leaves out the hyperfine field of that order, which would split it.", "Where the asymmetry is near 1, Vzz's sign and axis say little.", "The remaining notes are on the crystal's structure and ground state.", "The magnetic order is undecided, since the lowest states are too close to rank with confidence.", "In its magnetic order, a distortion strains the crystal by up to 1.2% and shifts atoms by up to 0.07 Å, which is averaged out in the structure that is given.", "The electrons with a U may settle in several states, and this is the lowest that a search found in this cell.", "The crystal comes out as a metal with its U, which suits insulators: a U favours moments, and an order of charges or orbitals that would open a gap can be missed."]}, "run_times": {"this_property": ["r²SCAN+U single point with electric field gradients, 2 runs (15 atoms, spin-polarised): 1.9 min (8×8×8 k-mesh) and 4.5 min (10×10×10 k-mesh) on 16 vCPUs (Intel Xeon).", "r²SCAN+U single point (15 atoms, 8×8×8 k-mesh, spin-polarised): 2.2 min on 16 vCPUs (Intel Xeon).", "Together these used 2.3 vCPU-hours."]}}